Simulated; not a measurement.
{"formula": "Y6AlSi2", "space_group": "Immm", "property": "plasma frequency and Fermi velocity", "method": {"name": "r²SCAN", "program": "The DFT code and BoltzTraP2 26.3.1", "known_error": "In our tests on 28 metals, its plasma frequencies missed the measured ones by 13% in the median and were mostly too high, most of all in the magnets Fe and FeSn, at 1.7 and 2.6 times the measured."}, "notes": ["BoltzTraP2 interpolated the bands from 1530 irreducible k-points. The sums over the Fermi surface are at 300 K, without spin–orbit coupling. The plasma frequency is Drude's, unscreened. All electrons are taken to have one mean free path λ, which isn't calculated. Correlations that make electrons heavier are left out.", "These are the figures of the magnetic order that is given, and can change much with that order."], "caution": "The crystal's structure or ground state is in some doubt; see the notes after the results.", "structure": {"cell": {"a": 9.509, "b": 9.657, "c": 10.226}, "sites": [["Y", "8l", 0, 0.1985, 0.2424], ["Y", "8m", 0.2959, 0, 0.3222], ["Y", "8n", 0.2715, 0.1804, 0], ["Al", "2a", 0, 0, 0], ["Al", "2c", 0.5, 0.5, 0], ["Si", "4g", 0, 0.3657, 0], ["Si", "4j", 0.5, 0, 0.1161]], "relaxed_in": "r²SCAN", "starting_structure": "a calculated one from the Alexandria database"}, "values": {"plasma_frequency_eV": 1.33, "rms_fermi_velocity_1e5_m_per_s": 1.74, "resistivity_times_mean_free_path_1e-16_ohm_m2": 52.2, "lowest_plasma_frequency_eV": 1.22, "highest_plasma_frequency_eV": 1.39, "resistivity_times_mean_free_path_along_best_axis_1e-16_ohm_m2": 50.2, "resistivity_times_mean_free_path_along_worst_axis_1e-16_ohm_m2": 55.1, "spin_polarisation_of_current_percent": -3}, "ground_state": {"method": "r²SCAN", "program": "dft", "energy_above_hull_meV_per_atom": 6, "magnetic_order": "ferromagnetic", "kind_of_order_is_decided_in_this_method": false}, "notes_on_the_results": {"notes": ["The plasma frequency is 1.39 eV along c, 1.36 along b and 1.22 along a, with a root mean square of 1.33.", "The resistivity times λ is 50.2 × 10⁻¹⁶ Ω m² along b, 51.6 along c and 55.1 along a, with a harmonic mean of 52.2.", "The mean plasma frequency is 0.92 eV for the majority spin and 0.95 eV for the minority spin, which add in squares. In these sums the two spins have 0.28 and 0.29 states per eV and atom, with root-mean-square velocities of 1.73 and 1.75 × 10⁵ m/s. With one relaxation time, the current's spin polarisation is 3%, in favour of the minority spin.", "The remaining notes are on the crystal's structure and ground state.", "DFT often gives a metal weak moments that the real one lacks, so this one's may not be real."]}, "run_times": {"this_property": ["r²SCAN single point with band energies, 11 runs (18 atoms, 192 k-points, spin-polarised): from 47 s (bands at 38 k-points) to 2.1 min (bands at 591 k-points) on 16 vCPUs (AMD EPYC), summing to 18 min.", "BoltzTraP2, band interpolation and Boltzmann transport, 5 runs (18 atoms, 18 bands): from 3 s (38 irreducible k-points) to 18 s (1,530 irreducible k-points) on 4 vCPUs (AMD EPYC), summing to 35 s.", "Together these used 4.9 vCPU-hours."]}}